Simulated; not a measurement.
{"formula": "In7GaO12", "space_group": "C2/c", "property": "Seebeck coefficient against doping and temperature", "of": {"carriers": "electrons"}, "method": {"name": "Boltzmann equation at a constant relaxation time, on r²SCAN's bands with spin–orbit coupling", "program": "The DFT code and BoltzTraP2 26.3.1"}, "notes": ["BoltzTraP2 interpolated the bands from 117 k-points that symmetry leaves distinct, and misses further points near the edges by about 4 meV.", "Each mass is that of one parabolic band with as many electrons and the same conductivity or Seebeck coefficient.", "The values without an axis are for grains of all orientations side by side. In so low a symmetry the axes are the conductivity's principal ones, which are found anew at each doping and temperature.", "While one sign of carrier conducts, the coefficient depends on how the relaxation time changes with energy, and not on its length. The second set of values has scattering in proportion to the density of states, which in doped crystals missed measurements by more, nearly always falling short, and sometimes had the wrong sign.", "The highest power factor is sought among the dopings of 10¹⁷ to 10²¹ per cm³ that give the coefficient the carriers' own sign, and leave the Fermi level within 0.5 eV of the gap.", "Doping only moves the Fermi level in the static crystal's bands, which is crude at 10²¹ per cm³. Phonon drag and polarons are left out, and whether the crystal can be so doped or so heated isn't calculated.", "The remaining notes are on the crystal's structure and ground state.", "The gap of an oxide of Zn, Cd, In or tetravalent Sn in r²SCAN is often half the real one."], "caution": "Some of these results are doubtful; see the notes after them.", "structure": {"cell": {"a": 14.171, "b": 10.045, "c": 10.043, "beta": 134.84}, "sites": [["In", "4a", 0, 0, 0], ["In", "4e", 0, 0.2204, 0.25], ["In", "4e", 0, 0.7093, 0.25], ["In", "8f", 0.2148, 0.2512, 0.7178], ["In", "8f", 0.2446, 0.4973, 0.5299], ["Ga", "4b", 0, 0.5, 0], ["O", "8f", 0.0841, 0.3729, 0.4545], ["O", "8f", 0.098, 0.1341, 0.7419], ["O", "8f", 0.1269, 0.3665, 0.0392], ["O", "8f", 0.1336, 0.4155, 0.7617], ["O", "8f", 0.1346, 0.1396, 0.2293], ["O", "8f", 0.1398, 0.0983, 0.5065]], "relaxed_in": "r²SCAN", "starting_structure": "an ordered model of a disordered alloy, made by putting other elements into a structure from the Materials Project or the Crystallography Open Database and relaxing it with the learned potential PET-OMat"}, "values": {"net_doping_per_cm3": [1e+18, 1e+19, 1e+20, 1e+21], "seebeck_coefficient_microvolt_per_K": {"300 K": [-293, -120, -31, null], "600 K": [-383, -195, -62, null], "900 K": [-438, -245, -90, null]}, "seebeck_coefficient_with_scattering_by_density_of_states_microvolt_per_K": {"300 K": [-245, -85, -16, null], "600 K": [-332, -149, -33, null], "900 K": [-384, -194, -51, null]}, "seebeck_coefficient_by_axis_microvolt_per_K": {"best conducting": {"300 K": [-293, -120, -31, null], "600 K": [-383, -195, -62, null], "900 K": [-438, -245, -91, null]}, "second": {"300 K": [-293, -120, -31, null], "600 K": [-383, -195, -62, null], "900 K": [-438, -245, -90, null]}, "third": {"300 K": [-293, -120, -31, null], "600 K": [-383, -195, -62, null], "900 K": [-438, -245, -90, null]}}, "conductivity_over_relaxation_time_1e18_per_ohm_m_s": {"300 K": [0.13, 1.3, 11, null], "600 K": [0.13, 1.2, 11, null], "900 K": [0.12, 1.2, 11, null]}, "conductivity_over_relaxation_time_by_axis_1e18_per_ohm_m_s": {"best conducting": {"300 K": [0.13, 1.3, 11, null], "600 K": [0.13, 1.2, 11, null], "900 K": [0.12, 1.2, 11, null]}, "second": {"300 K": [0.13, 1.3, 11, null], "600 K": [0.13, 1.2, 11, null], "900 K": [0.12, 1.2, 11, null]}, "third": {"300 K": [0.13, 1.3, 11, null], "600 K": [0.13, 1.2, 11, null], "900 K": [0.12, 1.2, 11, null]}}, "fermi_level_above_the_conduction_band_bottom_eV": {"300 K": [-0.02, 0.07, 0.34, null], "600 K": [-0.1, 0.04, 0.33, null], "900 K": [-0.2, 0.0, 0.32, null]}, "conductivity_mass_in_electron_masses": {"300 K": [0.21, 0.22, 0.26, null], "600 K": [0.22, 0.23, 0.26, null], "900 K": [0.23, 0.24, 0.27, null]}, "seebeck_mass_in_electron_masses": {"300 K": [0.21, 0.21, 0.23, null], "600 K": [0.21, 0.21, 0.23, null], "900 K": [0.22, 0.22, 0.23, null]}, "highest_power_factor_over_relaxation_time_1e10_W_per_m_K2_s": {"300 K": 1.9, "600 K": 5.2, "900 K": 9.3}, "doping_at_that_power_factor_per_cm3": {"300 K": 8e+18, "600 K": 2e+19, "900 K": 5e+19}, "seebeck_coefficient_at_that_power_factor_microvolt_per_K": {"300 K": -132, "600 K": -133, "900 K": -133}, "gap_of_these_bands_eV": 1.71}, "ground_state": {"method": "r²SCAN", "program": "dft", "energy_above_hull_meV_per_atom": 19, "magnetic_order": "none"}, "notes_on_the_results": {"notes": ["The bands have a gap of 1.71 eV, against a gap of 1.71 eV without spin–orbit coupling.", "Within 0.3 eV of their bottom, the conduction bands have minima at Γ (one valley).", "A null Seebeck coefficient at one doping is where the Fermi level would lie over 0.5 eV beyond the gap, which wasn't calculated."], "on_the_method": {"known_error": "In our only tests with gaps over 1 eV in r²SCAN, on three oxides and TiCoSb, whose gaps reach 2.2 eV, it fell short of all 14 measured coefficients, typically by a third."}}, "run_times": {"this_property": ["r²SCAN+SOC single point with band energies, 3 runs (40 atoms, 24 k-points): from 53 s (bands at 23 k-points) to 1.9 min (bands at 76 k-points) on 16 vCPUs (AMD EPYC), summing to 3.9 min.", "BoltzTraP2, band interpolation and Boltzmann transport (40 atoms, 25 bands, 117 irreducible k-points): 8 s on 4 vCPUs (AMD EPYC).", "BoltzTraP2, band interpolation and search for valleys (40 atoms, 25 bands, 117 irreducible k-points): 4 s on 4 vCPUs (AMD EPYC).", "Together these used 63 vCPU-minutes."]}}